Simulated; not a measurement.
{"formula": "SrY2Ru", "space_group": "P4/mmm", "property": "Mössbauer parameters", "of": {"nucleus": "99Ru"}, "method": {"name": "r²SCAN", "program": "dft", "known_error": "In our tests its isomer shifts missed 11 measured ones by 0.06 mm/s on average, of a range of 1.9."}, "notes": ["The parameters are for atoms at rest. Velocities are for the γ ray of 89.4 keV. The coupling is eQVzz, for the excited level's tabulated quadrupole moment Q of +231 mb (Stone, IAEA, INDC(NDS)-0833, 2021).", "The isomer shift is against Ru metal, from the density at the nucleus by a straight line that is fitted to the measured shifts of 11 sites. Four of those are complex ions, which we calculated in salts of our own choice. We haven't compared this nucleus's calculated couplings with measured ones."], "structure": {"cell": {"a": 3.475, "c": 10.02}, "sites": [["Sr", "1a", 0, 0, 0], ["Y", "2h", 0.5, 0.5, 0.3384], ["Ru", "1b", 0, 0, 0.5]], "relaxed_in": "r²SCAN", "starting_structure": "a calculated one from the Alexandria database"}, "values": {"sites": {"Ru": {"isomer_shift_mm_per_s": -0.02, "quadrupole_coupling_mm_per_s": 0.28, "Vzz_1e21_V_per_m2": 3.64, "asymmetry": 0, "Vzz_axis": "along c"}}}, "ground_state": {"method": "r²SCAN", "program": "dft", "energy_above_hull_meV_per_atom": 88, "magnetic_order": "none"}, "notes_on_the_results": {"notes": ["By Löwdin's projections, Ru's d orbitals hold 7.52 electrons, and dxy + dx²−y² − (dxz + dyz)/2 − dz² is −0.14, with z along the axis of Vzz. These counts move charge from anions to cations, so they compare only between sites with like neighbours, and to about 0.03 electron. A positive imbalance makes Vzz more positive, but uneven p orbitals, which aren't counted, often outweigh it."]}, "run_times": {"this_property": ["r²SCAN single point with electric field gradients (4 atoms, 8,192 k-points): 11 s on 16 vCPUs (AMD EPYC).", "r²SCAN single point with electric field gradients (4 atoms, 3,240 k-points): 21 s on 4 vCPUs (AMD EPYC).", "r²SCAN single point (4 atoms, 1,800 k-points): 17 s on 4 vCPUs (AMD EPYC).", "Together these used 5.5 vCPU-minutes."]}}